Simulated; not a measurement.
{"formula": "Ba5In2Al2IrO13Cl", "space_group": "P6_3/mmc", "property": "effective masses", "method": {"name": "r²SCAN without spin–orbit coupling or phonons, as the bare bands' conductivity masses, averaged over each edge's carriers at 300 K", "program": "The DFT code and BoltzTraP2 26.3.1"}, "notes": ["A carrier's mass is the harmonic mean over directions.", "The distance to the next band is the least at one k-point, among the states within 0.1 eV of the edge.", "The masses are averaged over magnetic domains.", "The moments are held in their order, which a real crystal may have lost at 300 K. Another order, even of nearly the same energy, can halve or double a heavy mass.", "Values are capped at 50 mₑ. A heavier mass is only rough, and the interpolation's noise can make it far too light.", "The remaining notes are on the crystal's structure and ground state.", "With spin–orbit coupling a gap in r²SCAN is usually too narrow, so it needn't be nearer the real one than the gap without.", "The magnetic orders were compared without spin–orbit coupling, which is strong on Ir, and can change which is lowest.", "r²SCAN can choose the wrong magnetic order, or give one to a crystal that really has none."], "caution": "Some of these results are doubtful; see the notes after them.", "structure": {"cell": {"a": 5.874, "c": 25.231}, "sites": [["Ba", "2b", 0, 0, 0.25], ["Ba", "4f", "1/3", "2/3", 0.0399], ["Ba", "4f", "1/3", "2/3", 0.6307], ["In", "4e", 0, 0, 0.1122], ["Al", "4f", "1/3", "2/3", 0.1817], ["Ir", "2a", 0, 0, 0], ["O", "2c", "1/3", "2/3", 0.25], ["O", "12k", 0.1548, 0.3096, 0.5474], ["O", "12k", 0.1734, 0.3468, 0.1551], ["Cl", "2d", "1/3", "2/3", 0.75]], "relaxed_in": "r²SCAN", "starting_structure": "a measured one from the Crystallography Open Database"}, "values": {"electron_mass_mₑ": 7.6, "electron_masses_by_direction_mₑ": {"in the ab plane": 5.2, "along c": "over 50"}, "electron_density_of_states_mass_mₑ": 8.3, "effective_density_of_conduction_states_at_300_K_per_cm3": 6e+20, "distance_to_the_next_conduction_band_of_its_spin_eV": 0.0, "hole_mass_mₑ": 26, "hole_masses_by_direction_mₑ": {"in the ab plane": 18, "along c": "over 50"}, "hole_density_of_states_mass_mₑ": 10, "effective_density_of_valence_states_at_300_K_per_cm3": 8.5e+20, "distance_to_the_next_valence_band_of_its_spin_eV": 0.0}, "ground_state": {"method": "r²SCAN", "program": "dft", "energy_above_hull_meV_per_atom": 0, "magnetic_order": "antiferromagnetic"}, "notes_on_the_results": {"notes": ["Spin–orbit coupling, which is left out, takes much of r²SCAN's gap, so the real masses may be far from these, and even several times lighter.", "Electrons: 5.15 mₑ in the ab plane and 180 along c, with a harmonic mean of 7.62. Their density-of-states mass, with all bands and valleys, is 8.32 mₑ. Two bands of one spin meet at the edge, to within 5 meV.", "Holes: 18.2 mₑ in the ab plane and 160 along c, with a harmonic mean of 25.9. Their density-of-states mass, with all bands and valleys, is 10.5 mₑ. Two bands of one spin meet at the edge, to within 5 meV.", "The gap of these bands, 0.56 eV, is well under HSE06's, 1.73, so their edges may be other states than the real ones, or have other shapes.", "The magnetic cell is twice as large as the crystal's primitive cell. That folds the bands, so the next band can be the same one, brought from another wavevector.", "The remaining notes are on the crystal's structure and ground state.", "The ground state's band edges weren't searched for again with spin–orbit coupling, so its gap with that may be too wide.", "Without a U, the gap in r²SCAN of a compound with moments on an open d shell can be several times too narrow.", "By the formula's charges, its Ir has four 5d electrons, and in an octahedron spin–orbit coupling usually leaves such an ion with no moment (J = 0). So the real crystal may well have no moments on Ir, and no order of them. In our tests K₂OsBr₆ and Ba₂YIrO₆ kept their moments even with the coupling, though both are really non-magnetic (Warzanowski et al., doi:10.1103/PhysRevB.108.125120, 2023; and Hammerath et al., arXiv:1707.06027, 2017)."], "on_the_method": {"known_error": "We have no test on magnets or on bands as narrow as its electrons' and holes', whose masses depend strongly on the functional, and whose real carriers often hop as small polarons."}}, "run_times": {"this_property": ["r²SCAN single point with band energies, 10 runs (96 atoms, 48 k-points, spin-polarised): from 98 s (bands at 2 k-points) to 9.0 min (bands at 104 k-points) on 16 vCPUs (AMD EPYC), summing to 60 min.", "BoltzTraP2, band interpolation and Boltzmann transport (96 atoms, 20 bands, 123 irreducible k-points): 3 s on 4 vCPUs (AMD EPYC).", "Together these used 16 vCPU-hours."]}}